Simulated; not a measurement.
{"material": "amorphous Ti₀.₆Zr₀.₄O₂ on 4H-SiC", "family": "amorphous insulators on GaN and silicon carbide", "design": {"channel": "4H-SiC", "host": "Ti", "guest": "Zr", "share": 0.4, "nitrogen": 0}, "what": "one periodic stack of amorphous Ti₀.₆Zr₀.₄O₂ and 4H-SiC(0001), with two interfaces", "formula": "Ti19Zr13C120H24O76Si120", "method": "Quenched from the melt with the learned potential PET-MAD, and partly relaxed in r²SCAN with the channel's inner planes held. The barriers use this stack's line-up, HSE06 edges for the channel, and dielectric-dependent PBE0 edges for the vibrating glass. The channel is two mirrored halves, whose backs are capped with hydrogen and face each other across a gap.", "check_against_measurements": {"summary": "Barriers for holes were compared with 18 photoemission values from three groups, mostly of simple oxides on GaN. A change of insulator within one group's values was 0.63 eV off, against 1.03 eV for predicting no change, but among the metal oxides alone it was hardly better than predicting no change. Barriers for electrons failed the same check (1.6 eV off, no better than no change), and oxynitrides, the interface's own dipole and the other properties are unchecked.", "properties": {"barrier for holes": {"bar": "missed, with an error in a change of 0.63 eV, where 0.5 was allowed and predicting no change gives 1.03", "least_change_taken_as_resolved": "0.65 eV"}}, "failed": {"barrier for electrons": "an error in a change of 1.63 eV, against a bar of 0.50 and 1.60 for predicting no change"}}, "known_limit": "Against 12 measured cases on GaN and SiC, ten of this method's conduction edges were within about 0.8 eV, as often high as low. MgO's was about 3 eV too low, and that of an oxide of Al and Ti 1.5 eV too high. So a change in the barrier for electrons between insulators was no better than predicting none.", "caveats": ["By our own rule, a cell is partly crystallised if its cations' strongest Bragg peak is over half a perfect crystal's. Glassy ones have 0.15 to 0.4 of it, and some lie between.", "The hybrid's gaps of these glasses can miss those of real films by about 2 eV either way. Silica's is 9.9 eV against a measured 8.9 (Afanas'ev and Stesmans, 2000), and MgO's barriers on GaN are 2.3 eV for holes and 0.1 for electrons, against a measured 1.2 and 2.8 (Supardan and colleagues, 2019)."], "quench_ps": 13.8, "partly_crystallised": false, "strongest_bragg_peak_of_the_cations": 0.204, "barriers_ev": {"electrons": -0.045, "holes": 1.875}, "r2scan_gap_at_one_k_point_ev": 1.975, "largest_force_left_ev_angstrom": 0.112, "structure_from_learned_potential": {"lattice_angstrom": [[9.228, 5.328, 0.0], [-9.228, 5.328, 0.0], [0.0, 0.0, 43.701]], "sites_fractional": [["Si", 0.0041, 0.5033, 0.6272], ["Si", 0.1669, 0.8312, 0.6289], ["Si", 0.0046, 0.0032, 0.6289], ["Si", 0.1652, 0.333, 0.6281], ["Si", 0.3401, 0.6682, 0.6278], ["Si", 0.3339, 0.1664, 0.6279], ["Si", 0.5032, 0.5024, 0.6272], ["Si", 0.669, 0.8355, 0.6266], ["Si", 0.5033, 0.002, 0.6263], ["Si", 0.6677, 0.3348, 0.6261], ["Si", 0.8364, 0.6662, 0.6274], ["Si", 0.8359, 0.168, 0.6262], ["C", 0.1721, 0.6687, 0.6135], ["C", 0.3336, 0.999, 0.6136], ["C", 0.1688, 0.1682, 0.6133], ["C", 0.3345, 0.4992, 0.6136], ["C", 0.5028, 0.8354, 0.6123], ["C", 0.4997, 0.334, 0.6128], ["C", 0.6701, 0.6686, 0.6129], ["C", 0.8371, 0.0009, 0.613], ["C", 0.6691, 0.1687, 0.6122], ["C", 0.8359, 0.5007, 0.6125], ["C", 0.002, 0.8346, 0.6139], ["C", 0.0012, 0.3354, 0.6128], ["Si", 0.1679, 0.6674, 0.57], ["Si", 0.3328, 0.9994, 0.57], ["Si", 0.167, 0.1669, 0.57], ["Si", 0.3332, 0.4995, 0.5699], ["Si", 0.5001, 0.8336, 0.5694], ["Si", 0.4993, 0.3333, 0.5696], ["Si", 0.6674, 0.6671, 0.5696], ["Si", 0.8343, 0.9999, 0.5697], ["Si", 0.6671, 0.1671, 0.5692], ["Si", 0.8339, 0.5002, 0.5694], ["Si", 0.0003, 0.8337, 0.5702], ["Si", 0.0002, 0.3338, 0.5696], ["C", 0.1667, 0.5, 0.5552], ["C", 0.3333, 0.8333, 0.5552], ["C", 0.1667, 1.0, 0.5552], ["C", 0.3333, 0.3333, 0.5552], ["C", 0.5, 0.6667, 0.5552], ["C", 0.5, 0.1667, 0.5552], ["C", 0.6667, 0.5, 0.5552], ["C", 0.8333, 0.8333, 0.5552], ["C", 0.6667, 1.0, 0.5552], ["C", 0.8333, 0.3333, 0.5552], ["C", 0.0, 0.6667, 0.5552], ["C", 0.0, 0.1667, 0.5552], ["Si", 0.1667, 0.5, 0.5119], ["Si", 0.3333, 0.8333, 0.5119], ["Si", 0.1667, 1.0, 0.5119], ["Si", 0.3333, 0.3333, 0.5119], ["Si", 0.5, 0.6667, 0.5119], ["Si", 0.5, 0.1667, 0.5119], ["Si", 0.6667, 0.5, 0.5119], ["Si", 0.8333, 0.8333, 0.5119], ["Si", 0.6667, 1.0, 0.5119], ["Si", 0.8333, 0.3333, 0.5119], ["Si", 0.0, 0.6667, 0.5119], ["Si", 0.0, 0.1667, 0.5119], ["C", 0.1667, 0.6667, 0.4974], ["C", 0.3333, 0.0, 0.4974], ["C", 0.1667, 0.1667, 0.4974], ["C", 0.3333, 0.5, 0.4974], ["C", 0.5, 0.8333, 0.4974], ["C", 0.5, 0.3333, 0.4974], ["C", 0.6667, 0.6667, 0.4974], ["C", 0.8333, 0.0, 0.4974], ["C", 0.6667, 0.1667, 0.4974], ["C", 0.8333, 0.5, 0.4974], ["C", 0.0, 0.8333, 0.4974], ["C", 0.0, 0.3333, 0.4974], ["Si", 0.1667, 0.6667, 0.4542], ["Si", 0.3333, 0.0, 0.4542], ["Si", 0.1667, 0.1667, 0.4542], ["Si", 0.3333, 0.5, 0.4542], ["Si", 0.5, 0.8333, 0.4542], ["Si", 0.5, 0.3333, 0.4542], ["Si", 0.6667, 0.6667, 0.4542], ["Si", 0.8333, 0.0, 0.4542], ["Si", 0.6667, 0.1667, 0.4542], ["Si", 0.8333, 0.5, 0.4542], ["Si", 0.0, 0.8333, 0.4542], ["Si", 0.0, 0.3333, 0.4542], ["C", 1.0, 0.5, 0.44], ["C", 0.1667, 0.8333, 0.44], ["C", 0.0, 0.0, 0.44], ["C", 0.1667, 0.3333, 0.44], ["C", 0.3333, 0.6667, 0.44], ["C", 0.3333, 0.1667, 0.44], ["C", 0.5, 0.5, 0.44], ["C", 0.6667, 0.8333, 0.44], ["C", 0.5, 1.0, 0.44], ["C", 0.6667, 0.3333, 0.44], ["C", 0.8333, 0.6667, 0.44], ["C", 0.8333, 0.1667, 0.44], ["Si", 1.0, 0.5, 0.3966], ["Si", 0.1667, 0.8333, 0.3966], ["Si", 0.0, 0.0, 0.3966], ["Si", 0.1667, 0.3333, 0.3966], ["Si", 0.3333, 0.6667, 0.3966], ["Si", 0.3333, 0.1667, 0.3966], ["Si", 0.5, 0.5, 0.3966], ["Si", 0.6667, 0.8333, 0.3966], ["Si", 0.5, 1.0, 0.3966], ["Si", 0.6667, 0.3333, 0.3966], ["Si", 0.8333, 0.6667, 0.3966], ["Si", 0.8333, 0.1667, 0.3966], ["C", 0.1667, 0.6667, 0.3822], ["C", 0.3333, 0.0, 0.3822], ["C", 0.1667, 0.1667, 0.3822], ["C", 0.3333, 0.5, 0.3822], ["C", 0.5, 0.8333, 0.3822], ["C", 0.5, 0.3333, 0.3822], ["C", 0.6667, 0.6667, 0.3822], ["C", 0.8333, 0.0, 0.3822], ["C", 0.6667, 0.1667, 0.3822], ["C", 0.8333, 0.5, 0.3822], ["C", 0.0, 0.8333, 0.3822], ["C", 0.0, 0.3333, 0.3822], ["H", 0.1667, 0.6667, 0.3577], ["H", 0.3333, 0.0, 0.3577], ["H", 0.1667, 0.1667, 0.3577], ["H", 0.3333, 0.5, 0.3577], ["H", 0.5, 0.8333, 0.3577], ["H", 0.5, 0.3333, 0.3577], ["H", 0.6667, 0.6667, 0.3577], ["H", 0.8333, 0.0, 0.3577], ["H", 0.6667, 0.1667, 0.3577], ["H", 0.8333, 0.5, 0.3577], ["H", 0.0, 0.8333, 0.3577], ["H", 0.0, 0.3333, 0.3577], ["Si", 0.998, 0.4994, 0.0005], ["Si", 0.1651, 0.8329, 0.0007], ["Si", 0.0008, 0.0052, 0.0009], ["Si", 0.1644, 0.3354, 0.0003], ["Si", 0.3321, 0.6679, 0.0004], ["Si", 0.3309, 0.1678, 0.9996], ["Si", 0.4949, 0.5012, 0.9999], ["Si", 0.6743, 0.8376, 0.9973], ["Si", 0.5006, 0.0056, 0.9987], ["Si", 0.6635, 0.3362, 0.9997], ["Si", 0.8326, 0.6663, 0.999], ["Si", 0.8327, 0.1687, 0.0011], ["C", 0.1655, 0.6666, 0.0149], ["C", 0.3318, 0.0011, 0.014], ["C", 0.1676, 0.1706, 0.0147], ["C", 0.3314, 0.5018, 0.0144], ["C", 0.5026, 0.8361, 0.0118], ["C", 0.4969, 0.3351, 0.0142], ["C", 0.6653, 0.6671, 0.0132], ["C", 0.8331, 0.0021, 0.0148], ["C", 0.6658, 0.1702, 0.0143], ["C", 0.8322, 0.5006, 0.0141], ["C", 0.9983, 0.8345, 0.0137], ["C", 0.9994, 0.335, 0.015], ["Si", 0.1665, 0.6665, 0.0578], ["Si", 0.3332, 0.0003, 0.0573], ["Si", 0.167, 0.1675, 0.0577], ["Si", 0.3331, 0.5003, 0.0577], ["Si", 0.501, 0.8341, 0.0566], ["Si", 0.4994, 0.3337, 0.0575], ["Si", 0.6664, 0.6669, 0.057], ["Si", 0.8329, 0.9999, 0.0576], ["Si", 0.6664, 0.1674, 0.0574], ["Si", 0.833, 0.5, 0.0574], ["Si", 0.9994, 0.8333, 0.0573], ["Si", 0.9999, 0.3336, 0.0579], ["C", 0.1667, 0.5, 0.0719], ["C", 0.3333, 0.8333, 0.0719], ["C", 0.1667, 1.0, 0.0719], ["C", 0.3333, 0.3333, 0.0719], ["C", 0.5, 0.6667, 0.0719], ["C", 0.5, 0.1667, 0.0719], ["C", 0.6667, 0.5, 0.0719], ["C", 0.8333, 0.8333, 0.0719], ["C", 0.6667, 1.0, 0.0719], ["C", 0.8333, 0.3333, 0.0719], ["C", 0.0, 0.6667, 0.0719], ["C", 0.0, 0.1667, 0.0719], ["Si", 0.1667, 0.5, 0.1152], ["Si", 0.3333, 0.8333, 0.1152], ["Si", 0.1667, 1.0, 0.1152], ["Si", 0.3333, 0.3333, 0.1152], ["Si", 0.5, 0.6667, 0.1152], ["Si", 0.5, 0.1667, 0.1152], ["Si", 0.6667, 0.5, 0.1152], ["Si", 0.8333, 0.8333, 0.1152], ["Si", 0.6667, 1.0, 0.1152], ["Si", 0.8333, 0.3333, 0.1152], ["Si", 0.0, 0.6667, 0.1152], ["Si", 0.0, 0.1667, 0.1152], ["C", 0.1667, 0.6667, 0.1297], ["C", 0.3333, 0.0, 0.1297], ["C", 0.1667, 0.1667, 0.1297], ["C", 0.3333, 0.5, 0.1297], ["C", 0.5, 0.8333, 0.1297], ["C", 0.5, 0.3333, 0.1297], ["C", 0.6667, 0.6667, 0.1297], ["C", 0.8333, 0.0, 0.1297], ["C", 0.6667, 0.1667, 0.1297], ["C", 0.8333, 0.5, 0.1297], ["C", 0.0, 0.8333, 0.1297], ["C", 0.0, 0.3333, 0.1297], ["Si", 0.1667, 0.6667, 0.1729], ["Si", 0.3333, 0.0, 0.1729], ["Si", 0.1667, 0.1667, 0.1729], ["Si", 0.3333, 0.5, 0.1729], ["Si", 0.5, 0.8333, 0.1729], ["Si", 0.5, 0.3333, 0.1729], ["Si", 0.6667, 0.6667, 0.1729], ["Si", 0.8333, 0.0, 0.1729], ["Si", 0.6667, 0.1667, 0.1729], ["Si", 0.8333, 0.5, 0.1729], ["Si", 0.0, 0.8333, 0.1729], ["Si", 0.0, 0.3333, 0.1729], ["C", 1.0, 0.5, 0.1871], ["C", 0.1667, 0.8333, 0.1871], ["C", 0.0, 0.0, 0.1871], ["C", 0.1667, 0.3333, 0.1871], ["C", 0.3333, 0.6667, 0.1871], ["C", 0.3333, 0.1667, 0.1871], ["C", 0.5, 0.5, 0.1871], ["C", 0.6667, 0.8333, 0.1871], ["C", 0.5, 1.0, 0.1871], ["C", 0.6667, 0.3333, 0.1871], ["C", 0.8333, 0.6667, 0.1871], ["C", 0.8333, 0.1667, 0.1871], ["Si", 1.0, 0.5, 0.2305], ["Si", 0.1667, 0.8333, 0.2305], ["Si", 0.0, 0.0, 0.2305], ["Si", 0.1667, 0.3333, 0.2305], ["Si", 0.3333, 0.6667, 0.2305], ["Si", 0.3333, 0.1667, 0.2305], ["Si", 0.5, 0.5, 0.2305], ["Si", 0.6667, 0.8333, 0.2305], ["Si", 0.5, 1.0, 0.2305], ["Si", 0.6667, 0.3333, 0.2305], ["Si", 0.8333, 0.6667, 0.2305], ["Si", 0.8333, 0.1667, 0.2305], ["C", 0.1667, 0.6667, 0.2449], ["C", 0.3333, 0.0, 0.2449], ["C", 0.1667, 0.1667, 0.2449], ["C", 0.3333, 0.5, 0.2449], ["C", 0.5, 0.8333, 0.2449], ["C", 0.5, 0.3333, 0.2449], ["C", 0.6667, 0.6667, 0.2449], ["C", 0.8333, 0.0, 0.2449], ["C", 0.6667, 0.1667, 0.2449], ["C", 0.8333, 0.5, 0.2449], ["C", 0.0, 0.8333, 0.2449], ["C", 0.0, 0.3333, 0.2449], ["H", 0.1667, 0.6667, 0.2694], ["H", 0.3333, 0.0, 0.2694], ["H", 0.1667, 0.1667, 0.2694], ["H", 0.3333, 0.5, 0.2694], ["H", 0.5, 0.8333, 0.2694], ["H", 0.5, 0.3333, 0.2694], ["H", 0.6667, 0.6667, 0.2694], ["H", 0.8333, 0.0, 0.2694], ["H", 0.6667, 0.1667, 0.2694], ["H", 0.8333, 0.5, 0.2694], ["H", 0.0, 0.8333, 0.2694], ["H", 0.0, 0.3333, 0.2694], ["O", 0.1374, 0.4366, 0.7683], ["Ti", 0.3622, 0.9471, 0.8805], ["Ti", 0.5578, 0.746, 0.8799], ["O", 0.6466, 0.3439, 0.9623], ["O", 0.3774, 0.3718, 0.7652], ["O", 0.6585, 0.8385, 0.6642], ["O", 0.6587, 0.1559, 0.7118], ["O", 0.3522, 0.0243, 0.7124], ["Zr", 0.1756, 0.1784, 0.7728], ["Zr", 0.6535, 0.5316, 0.9348], ["O", 0.5279, 0.4055, 0.8318], ["O", 0.6598, 0.6297, 0.8943], ["O", 0.6535, 0.3358, 0.6634], ["O", 0.823, 0.2819, 0.9081], ["Zr", 0.5043, 0.1685, 0.9305], ["Zr", 0.158, 0.1088, 0.9275], ["O", 0.0029, 0.3776, 0.8533], ["Ti", 0.7287, 0.9179, 0.7475], ["O", 0.9877, 0.1621, 0.917], ["O", 0.574, 0.8362, 0.7182], ["O", 0.8345, 0.1567, 0.6638], ["Ti", 0.5579, 0.4406, 0.7503], ["O", 0.3001, 0.054, 0.9081], ["O", 0.2768, 0.8514, 0.7928], ["Ti", 0.8158, 0.2572, 0.8659], ["O", 0.9081, 0.55, 0.8774], ["O", 0.7069, 0.8476, 0.9606], ["O", 0.2259, 0.7558, 0.9048], ["O", 0.5387, 0.3304, 0.7137], ["O", 0.4434, 0.8354, 0.86], ["Ti", 0.025, 0.6472, 0.6952], ["O", 0.525, 0.6809, 0.8369], ["Zr", 0.1601, 0.0133, 0.7002], ["O", 0.6028, 0.3675, 0.906], ["O", 0.5754, 0.0554, 0.8055], ["O", 0.967, 0.3266, 0.7192], ["O", 0.2295, 0.3582, 0.8157], ["Ti", 0.1694, 0.6684, 0.9418], ["O", 0.0209, 0.0172, 0.6663], ["O", 0.7939, 0.6782, 0.8372], ["O", 0.8413, 0.1779, 0.9639], ["O", 0.3887, 0.0641, 0.8466], ["Ti", 0.0111, 0.2162, 0.6959], ["Ti", 0.2983, 0.4717, 0.9297], ["O", 0.1844, 0.5919, 0.8251], ["Ti", 0.4992, 0.1587, 0.6925], ["O", 0.1435, 0.3246, 0.6651], ["Ti", 0.087, 0.4079, 0.8117], ["Zr", 0.8252, 0.7556, 0.7957], ["O", 0.0226, 0.8029, 0.7149], ["O", 0.5042, 0.0293, 0.9621], ["O", 0.9876, 0.1378, 0.7942], ["O", 0.7551, 0.1021, 0.759], ["Zr", 0.8055, 0.305, 0.7463], ["O", 0.5233, 0.5216, 0.6649], ["Ti", 0.4963, 0.6571, 0.6919], ["Ti", 0.6789, 0.0071, 0.6893], ["O", 0.9163, 0.652, 0.7753], ["Zr", 0.7067, 0.5077, 0.8634], ["O", 0.6276, 0.3272, 0.7704], ["Ti", 0.2658, 0.5909, 0.7487], ["Ti", 0.6897, 0.5003, 0.6909], ["O", 0.1631, 0.3429, 0.9626], ["Ti", 0.8435, 0.961, 0.9278], ["O", 0.1518, 0.821, 0.6665], ["O", 0.3153, 0.1427, 0.8004], ["O", 0.3275, 0.1666, 0.9617], ["O", 0.1661, 0.8163, 0.8533], ["O", 0.1545, 0.6689, 0.7306], ["O", 0.835, 0.0341, 0.7114], ["O", 0.9722, 0.9218, 0.9121], ["O", 0.6236, 0.5881, 0.7802], ["O", 0.4195, 0.6305, 0.9059], ["O", 0.6937, 0.3081, 0.8469], ["Zr", 0.4407, 0.508, 0.8087], ["O", 0.3349, 0.1542, 0.6656], ["O", 0.0039, 0.4984, 0.9623], ["O", 0.7897, 0.102, 0.8448], ["O", 0.4029, 0.6727, 0.7804], ["O", 0.3516, 0.5485, 0.7185], ["O", 0.6892, 0.8903, 0.7941], ["O", 0.2857, 0.3218, 0.9112], ["O", 0.5362, 0.0585, 0.8976], ["Zr", 0.4744, 0.8374, 0.813], ["O", 0.1314, 0.4853, 0.9145], ["O", 0.4811, 0.5016, 0.9612], ["O", 0.8537, 0.8632, 0.7534], ["O", 0.629, 0.5938, 0.7181], ["O", 0.834, 0.6464, 0.6651], ["O", 0.8792, 0.3157, 0.7938], ["O", 0.168, 0.0124, 0.7498], ["O", 0.0513, 0.9047, 0.8023], ["O", 0.1617, 0.812, 0.9632], ["O", 0.3146, 0.6544, 0.9621], ["Ti", 0.2202, 0.9426, 0.8206], ["O", 0.8235, 0.6508, 0.9616], ["Zr", 0.1008, 0.8017, 0.7593], ["Zr", 0.1068, 0.6071, 0.8686], ["Zr", 0.5296, 0.2191, 0.8131], ["O", 0.132, 0.1837, 0.7209], ["O", 0.0141, 0.523, 0.6644], ["O", 0.5232, 0.0173, 0.6639], ["O", 0.8388, 0.4993, 0.7145], ["Ti", 0.9614, 0.3071, 0.9341], ["Ti", 0.8065, 0.1106, 0.802], ["O", 0.7018, 0.9026, 0.8978], ["O", 0.3683, 0.6693, 0.6648], ["O", 0.0106, 0.0224, 0.9641]]}, "structure_after_r2scan": {"lattice_angstrom": [[9.228, 5.328, 0.0], [-9.228, 5.328, 0.0], [0.0, 0.0, 43.701]], "sites_fractional": [["Si", 0.0028, 0.5008, 0.627], ["Si", 0.1654, 0.8292, 0.629], ["Si", 0.0034, 0.0011, 0.6288], ["Si", 0.164, 0.3307, 0.628], ["Si", 0.3383, 0.6659, 0.6275], ["Si", 0.3332, 0.1641, 0.6278], ["Si", 0.502, 0.5001, 0.6269], ["Si", 0.6674, 0.8328, 0.6262], ["Si", 0.5021, 0.9995, 0.6261], ["Si", 0.6666, 0.3324, 0.6259], ["Si", 0.8347, 0.6638, 0.6272], ["Si", 0.8343, 0.165, 0.6261], ["C", 0.1708, 0.6668, 0.6136], ["C", 0.3328, 0.9971, 0.6136], ["C", 0.1682, 0.1663, 0.6134], ["C", 0.3332, 0.4971, 0.6135], ["C", 0.5013, 0.8331, 0.6122], ["C", 0.4989, 0.3321, 0.6128], ["C", 0.6689, 0.6664, 0.6128], ["C", 0.836, 0.9987, 0.6129], ["C", 0.6682, 0.1666, 0.6122], ["C", 0.835, 0.4987, 0.6125], ["C", 0.0006, 0.8326, 0.614], ["C", 0.9999, 0.3331, 0.6129], ["Si", 0.1677, 0.6671, 0.57], ["Si", 0.3326, 0.9989, 0.5699], ["Si", 0.167, 0.1666, 0.57], ["Si", 0.3329, 0.4989, 0.5699], ["Si", 0.4998, 0.8332, 0.5693], ["Si", 0.4991, 0.3329, 0.5696], ["Si", 0.6673, 0.6667, 0.5695], ["Si", 0.8341, 0.9994, 0.5696], ["Si", 0.6671, 0.1668, 0.5692], ["Si", 0.8337, 0.4997, 0.5694], ["Si", 1.0, 0.8333, 0.5702], ["Si", 0.9998, 0.3333, 0.5696], ["C", 0.1667, 0.5, 0.5552], ["C", 0.3333, 0.8333, 0.5552], ["C", 0.1667, 1.0, 0.5552], ["C", 0.3333, 0.3333, 0.5552], ["C", 0.5, 0.6667, 0.5552], ["C", 0.5, 0.1667, 0.5552], ["C", 0.6667, 0.5, 0.5552], ["C", 0.8333, 0.8333, 0.5552], ["C", 0.6667, 1.0, 0.5552], ["C", 0.8333, 0.3333, 0.5552], ["C", 0.0, 0.6667, 0.5552], ["C", 0.0, 0.1667, 0.5552], ["Si", 0.1667, 0.5, 0.5119], ["Si", 0.3333, 0.8333, 0.5119], ["Si", 0.1667, 1.0, 0.5119], ["Si", 0.3333, 0.3333, 0.5119], ["Si", 0.5, 0.6667, 0.5119], ["Si", 0.5, 0.1667, 0.5119], ["Si", 0.6667, 0.5, 0.5119], ["Si", 0.8333, 0.8333, 0.5119], ["Si", 0.6667, 1.0, 0.5119], ["Si", 0.8333, 0.3333, 0.5119], ["Si", 0.0, 0.6667, 0.5119], ["Si", 0.0, 0.1667, 0.5119], ["C", 0.1667, 0.6667, 0.4974], ["C", 0.3333, 0.0, 0.4974], ["C", 0.1667, 0.1667, 0.4974], ["C", 0.3333, 0.5, 0.4974], ["C", 0.5, 0.8333, 0.4974], ["C", 0.5, 0.3333, 0.4974], ["C", 0.6667, 0.6667, 0.4974], ["C", 0.8333, 0.0, 0.4974], ["C", 0.6667, 0.1667, 0.4974], ["C", 0.8333, 0.5, 0.4974], ["C", 0.0, 0.8333, 0.4974], ["C", 0.0, 0.3333, 0.4974], ["Si", 0.1667, 0.6667, 0.4542], ["Si", 0.3333, 0.0, 0.4542], ["Si", 0.1667, 0.1667, 0.4542], ["Si", 0.3333, 0.5, 0.4542], ["Si", 0.5, 0.8333, 0.4542], ["Si", 0.5, 0.3333, 0.4542], ["Si", 0.6667, 0.6667, 0.4542], ["Si", 0.8333, 0.0, 0.4542], ["Si", 0.6667, 0.1667, 0.4542], ["Si", 0.8333, 0.5, 0.4542], ["Si", 0.0, 0.8333, 0.4542], ["Si", 0.0, 0.3333, 0.4542], ["C", 1.0, 0.5, 0.44], ["C", 0.1667, 0.8333, 0.44], ["C", 0.0, 0.0, 0.44], ["C", 0.1667, 0.3333, 0.44], ["C", 0.3333, 0.6667, 0.44], ["C", 0.3333, 0.1667, 0.44], ["C", 0.5, 0.5, 0.44], ["C", 0.6667, 0.8333, 0.44], ["C", 0.5, 1.0, 0.44], ["C", 0.6667, 0.3333, 0.44], ["C", 0.8333, 0.6667, 0.44], ["C", 0.8333, 0.1667, 0.44], ["Si", 1.0, 0.5, 0.3966], ["Si", 0.1667, 0.8333, 0.3966], ["Si", 0.0, 0.0, 0.3966], ["Si", 0.1667, 0.3333, 0.3966], ["Si", 0.3333, 0.6667, 0.3966], ["Si", 0.3333, 0.1667, 0.3966], ["Si", 0.5, 0.5, 0.3966], ["Si", 0.6667, 0.8333, 0.3966], ["Si", 0.5, 1.0, 0.3966], ["Si", 0.6667, 0.3333, 0.3966], ["Si", 0.8333, 0.6667, 0.3966], ["Si", 0.8333, 0.1667, 0.3966], ["C", 0.1667, 0.6667, 0.3822], ["C", 0.3333, 0.0, 0.3822], ["C", 0.1667, 0.1667, 0.3822], ["C", 0.3333, 0.5, 0.3822], ["C", 0.5, 0.8333, 0.3822], ["C", 0.5, 0.3333, 0.3822], ["C", 0.6667, 0.6667, 0.3822], ["C", 0.8333, 0.0, 0.3822], ["C", 0.6667, 0.1667, 0.3822], ["C", 0.8333, 0.5, 0.3822], ["C", 0.0, 0.8333, 0.3822], ["C", 0.0, 0.3333, 0.3822], ["H", 0.1667, 0.6667, 0.3577], ["H", 0.3333, 0.0, 0.3577], ["H", 0.1667, 0.1667, 0.3577], ["H", 0.3333, 0.5, 0.3577], ["H", 0.5, 0.8333, 0.3577], ["H", 0.5, 0.3333, 0.3577], ["H", 0.6667, 0.6667, 0.3577], ["H", 0.8333, 0.0, 0.3577], ["H", 0.6667, 0.1667, 0.3577], ["H", 0.8333, 0.5, 0.3577], ["H", 0.0, 0.8333, 0.3577], ["H", 0.0, 0.3333, 0.3577], ["Si", 0.9967, 0.4974, 0.0005], ["Si", 0.1642, 0.8307, 0.0006], ["Si", 0.9997, 0.0026, 0.0009], ["Si", 0.1631, 0.3329, 0.0004], ["Si", 0.3311, 0.6658, 0.0003], ["Si", 0.3299, 0.165, 0.9996], ["Si", 0.494, 0.4993, 0.9999], ["Si", 0.673, 0.836, 0.9974], ["Si", 0.4997, 0.0031, 0.9991], ["Si", 0.6622, 0.3334, 0.9997], ["Si", 0.8307, 0.664, 0.9989], ["Si", 0.832, 0.1674, 0.0013], ["C", 0.1647, 0.6649, 0.0148], ["C", 0.3309, 0.999, 0.014], ["C", 0.1667, 0.1683, 0.0146], ["C", 0.3305, 0.4999, 0.0143], ["C", 0.5015, 0.8342, 0.0119], ["C", 0.4959, 0.3332, 0.014], ["C", 0.6642, 0.6655, 0.0132], ["C", 0.8326, 0.0008, 0.0147], ["C", 0.665, 0.1682, 0.0144], ["C", 0.8311, 0.4987, 0.0139], ["C", 0.9973, 0.8323, 0.0135], ["C", 0.9988, 0.3335, 0.0151], ["Si", 0.1662, 0.6661, 0.0578], ["Si", 0.3328, 0.9997, 0.0573], ["Si", 0.1669, 0.1671, 0.0577], ["Si", 0.3329, 0.4999, 0.0577], ["Si", 0.5007, 0.8335, 0.0566], ["Si", 0.4991, 0.3332, 0.0574], ["Si", 0.6661, 0.6665, 0.0569], ["Si", 0.8328, 0.9997, 0.0576], ["Si", 0.6662, 0.167, 0.0575], ["Si", 0.8328, 0.4995, 0.0574], ["Si", 0.9992, 0.8327, 0.0573], ["Si", 0.9999, 0.3334, 0.0579], ["C", 0.1667, 0.5, 0.0719], ["C", 0.3333, 0.8333, 0.0719], ["C", 0.1667, 1.0, 0.0719], ["C", 0.3333, 0.3333, 0.0719], ["C", 0.5, 0.6667, 0.0719], ["C", 0.5, 0.1667, 0.0719], ["C", 0.6667, 0.5, 0.0719], ["C", 0.8333, 0.8333, 0.0719], ["C", 0.6667, 1.0, 0.0719], ["C", 0.8333, 0.3333, 0.0719], ["C", 0.0, 0.6667, 0.0719], ["C", 0.0, 0.1667, 0.0719], ["Si", 0.1667, 0.5, 0.1152], ["Si", 0.3333, 0.8333, 0.1152], ["Si", 0.1667, 1.0, 0.1152], ["Si", 0.3333, 0.3333, 0.1152], ["Si", 0.5, 0.6667, 0.1152], ["Si", 0.5, 0.1667, 0.1152], ["Si", 0.6667, 0.5, 0.1152], ["Si", 0.8333, 0.8333, 0.1152], ["Si", 0.6667, 1.0, 0.1152], ["Si", 0.8333, 0.3333, 0.1152], ["Si", 0.0, 0.6667, 0.1152], ["Si", 0.0, 0.1667, 0.1152], ["C", 0.1667, 0.6667, 0.1297], ["C", 0.3333, 0.0, 0.1297], ["C", 0.1667, 0.1667, 0.1297], ["C", 0.3333, 0.5, 0.1297], ["C", 0.5, 0.8333, 0.1297], ["C", 0.5, 0.3333, 0.1297], ["C", 0.6667, 0.6667, 0.1297], ["C", 0.8333, 0.0, 0.1297], ["C", 0.6667, 0.1667, 0.1297], ["C", 0.8333, 0.5, 0.1297], ["C", 0.0, 0.8333, 0.1297], ["C", 0.0, 0.3333, 0.1297], ["Si", 0.1667, 0.6667, 0.1729], ["Si", 0.3333, 0.0, 0.1729], ["Si", 0.1667, 0.1667, 0.1729], ["Si", 0.3333, 0.5, 0.1729], ["Si", 0.5, 0.8333, 0.1729], ["Si", 0.5, 0.3333, 0.1729], ["Si", 0.6667, 0.6667, 0.1729], ["Si", 0.8333, 0.0, 0.1729], ["Si", 0.6667, 0.1667, 0.1729], ["Si", 0.8333, 0.5, 0.1729], ["Si", 0.0, 0.8333, 0.1729], ["Si", 0.0, 0.3333, 0.1729], ["C", 1.0, 0.5, 0.1871], ["C", 0.1667, 0.8333, 0.1871], ["C", 0.0, 0.0, 0.1871], ["C", 0.1667, 0.3333, 0.1871], ["C", 0.3333, 0.6667, 0.1871], ["C", 0.3333, 0.1667, 0.1871], ["C", 0.5, 0.5, 0.1871], ["C", 0.6667, 0.8333, 0.1871], ["C", 0.5, 1.0, 0.1871], ["C", 0.6667, 0.3333, 0.1871], ["C", 0.8333, 0.6667, 0.1871], ["C", 0.8333, 0.1667, 0.1871], ["Si", 1.0, 0.5, 0.2305], ["Si", 0.1667, 0.8333, 0.2305], ["Si", 0.0, 0.0, 0.2305], ["Si", 0.1667, 0.3333, 0.2305], ["Si", 0.3333, 0.6667, 0.2305], ["Si", 0.3333, 0.1667, 0.2305], ["Si", 0.5, 0.5, 0.2305], ["Si", 0.6667, 0.8333, 0.2305], ["Si", 0.5, 1.0, 0.2305], ["Si", 0.6667, 0.3333, 0.2305], ["Si", 0.8333, 0.6667, 0.2305], ["Si", 0.8333, 0.1667, 0.2305], ["C", 0.1667, 0.6667, 0.2449], ["C", 0.3333, 0.0, 0.2449], ["C", 0.1667, 0.1667, 0.2449], ["C", 0.3333, 0.5, 0.2449], ["C", 0.5, 0.8333, 0.2449], ["C", 0.5, 0.3333, 0.2449], ["C", 0.6667, 0.6667, 0.2449], ["C", 0.8333, 0.0, 0.2449], ["C", 0.6667, 0.1667, 0.2449], ["C", 0.8333, 0.5, 0.2449], ["C", 0.0, 0.8333, 0.2449], ["C", 0.0, 0.3333, 0.2449], ["H", 0.1667, 0.6667, 0.2694], ["H", 0.3333, 0.0, 0.2694], ["H", 0.1667, 0.1667, 0.2694], ["H", 0.3333, 0.5, 0.2694], ["H", 0.5, 0.8333, 0.2694], ["H", 0.5, 0.3333, 0.2694], ["H", 0.6667, 0.6667, 0.2694], ["H", 0.8333, 0.0, 0.2694], ["H", 0.6667, 0.1667, 0.2694], ["H", 0.8333, 0.5, 0.2694], ["H", 0.0, 0.8333, 0.2694], ["H", 0.0, 0.3333, 0.2694], ["O", 0.1398, 0.4099, 0.7677], ["Ti", 0.3556, 0.9363, 0.8809], ["Ti", 0.5535, 0.7364, 0.8794], ["O", 0.6452, 0.3388, 0.9622], ["O", 0.3786, 0.3614, 0.7651], ["O", 0.6554, 0.8331, 0.664], ["O", 0.6552, 0.1465, 0.7118], ["O", 0.3496, 0.0164, 0.7122], ["Zr", 0.1739, 0.1714, 0.7717], ["Zr", 0.6511, 0.5217, 0.9349], ["O", 0.5228, 0.3901, 0.8316], ["O", 0.6547, 0.6151, 0.8941], ["O", 0.652, 0.3311, 0.6633], ["O", 0.8208, 0.2693, 0.9073], ["Zr", 0.5005, 0.1595, 0.9308], ["Zr", 0.1555, 0.1009, 0.9278], ["O", 0.0011, 0.3624, 0.8531], ["Ti", 0.7266, 0.9062, 0.7465], ["O", 0.9844, 0.1514, 0.9172], ["O", 0.5698, 0.8281, 0.7176], ["O", 0.8316, 0.1496, 0.6638], ["Ti", 0.5597, 0.4329, 0.7503], ["O", 0.2946, 0.0427, 0.9078], ["O", 0.2725, 0.8385, 0.7927], ["Ti", 0.8124, 0.2433, 0.8652], ["O", 0.9057, 0.5365, 0.8763], ["O", 0.7043, 0.8452, 0.9606], ["O", 0.2219, 0.7443, 0.9045], ["O", 0.5379, 0.3227, 0.7138], ["O", 0.4423, 0.8245, 0.8598], ["Ti", 0.021, 0.6342, 0.696], ["O", 0.5188, 0.6668, 0.8367], ["Zr", 0.1566, 0.001, 0.6996], ["O", 0.601, 0.3557, 0.9057], ["O", 0.5712, 0.0411, 0.8053], ["O", 0.9631, 0.3153, 0.7189], ["O", 0.2264, 0.3413, 0.8159], ["Ti", 0.1661, 0.6636, 0.9421], ["O", 0.0181, 0.0153, 0.6664], ["O", 0.787, 0.6628, 0.8371], ["O", 0.8403, 0.1787, 0.9641], ["O", 0.3844, 0.0517, 0.8465], ["Ti", 0.01, 0.2065, 0.695], ["Ti", 0.2973, 0.4652, 0.9301], ["O", 0.1797, 0.5755, 0.8243], ["Ti", 0.4957, 0.1522, 0.6922], ["O", 0.142, 0.321, 0.6651], ["Ti", 0.0836, 0.3902, 0.8115], ["Zr", 0.8195, 0.7457, 0.7963], ["O", 0.0208, 0.7915, 0.7149], ["O", 0.5023, 0.0237, 0.9624], ["O", 0.9837, 0.1204, 0.7942], ["O", 0.7497, 0.0879, 0.7592], ["Zr", 0.801, 0.291, 0.7461], ["O", 0.5211, 0.5172, 0.6648], ["Ti", 0.4913, 0.6513, 0.691], ["Ti", 0.6757, 0.9998, 0.6889], ["O", 0.9091, 0.6401, 0.7752], ["Zr", 0.7006, 0.4914, 0.8634], ["O", 0.628, 0.3161, 0.7703], ["Ti", 0.259, 0.5732, 0.7491], ["Ti", 0.6878, 0.4957, 0.6904], ["O", 0.1599, 0.3377, 0.9626], ["Ti", 0.841, 0.9497, 0.9277], ["O", 0.1503, 0.82, 0.6666], ["O", 0.3114, 0.1284, 0.7995], ["O", 0.3257, 0.1607, 0.9616], ["O", 0.1657, 0.801, 0.8528], ["O", 0.1452, 0.6507, 0.7319], ["O", 0.8323, 0.0238, 0.7114], ["O", 0.9706, 0.9115, 0.9122], ["O", 0.6205, 0.5767, 0.7808], ["O", 0.4162, 0.6215, 0.9058], ["O", 0.6914, 0.2944, 0.846], ["Zr", 0.4369, 0.4942, 0.8087], ["O", 0.3348, 0.1501, 0.6655], ["O", 0.003, 0.4957, 0.9622], ["O", 0.7847, 0.0873, 0.8445], ["O", 0.3972, 0.658, 0.7802], ["O", 0.348, 0.5412, 0.7181], ["O", 0.6871, 0.8768, 0.794], ["O", 0.2852, 0.3147, 0.9117], ["O", 0.5289, 0.0441, 0.8984], ["Zr", 0.4685, 0.824, 0.8127], ["O", 0.1283, 0.4752, 0.9144], ["O", 0.4798, 0.4978, 0.961], ["O", 0.8494, 0.8488, 0.753], ["O", 0.6246, 0.5848, 0.7184], ["O", 0.8293, 0.642, 0.665], ["O", 0.8806, 0.3027, 0.7929], ["O", 0.1621, 0.0014, 0.7494], ["O", 0.047, 0.8885, 0.8021], ["O", 0.1619, 0.8095, 0.963], ["O", 0.3121, 0.65, 0.9621], ["Ti", 0.2161, 0.9296, 0.8206], ["O", 0.8193, 0.647, 0.9615], ["Zr", 0.0937, 0.7904, 0.7597], ["Zr", 0.1035, 0.5913, 0.8683], ["Zr", 0.5249, 0.2051, 0.8123], ["O", 0.131, 0.1757, 0.7203], ["O", 0.0124, 0.5174, 0.6644], ["O", 0.5214, 0.0117, 0.6638], ["O", 0.8371, 0.4927, 0.7139], ["Ti", 0.9598, 0.2987, 0.9338], ["Ti", 0.8035, 0.0944, 0.8016], ["O", 0.7003, 0.8909, 0.8974], ["O", 0.3645, 0.6655, 0.6647], ["O", 0.0085, 0.0163, 0.9639]]}, "definitions": "The barrier for holes is the channel's valence edge less the insulator's, and that for electrons is the insulator's conduction edge less the channel's. By our own rule, the glass's valence edge passes over one filled level for every 20 anions, which in oxides usually puts it 0.2 to 0.7 eV under the highest, and with nitrogen can put it further. Its conduction edge passes over up to as many empty levels that are spread over fewer than ten atoms.", "run_times": ["r²SCAN and HSE06 on the channel's crystal (8 atoms): 8 s on 16 vCPUs (Intel Xeon).", "melt, quench and vibrations of the glass with PET-MAD, 6 runs (105 atoms): 2,243 to 2,755 s each on 4 vCPUs (AMD EPYC).", "r²SCAN relaxation of the glass in the DFT code, 6 runs (105 atoms): 144 to 437 s each on 16 vCPUs (AMD EPYC, Intel Xeon).", "levels of the glass in the DFT code, once with HSE06 and twice with dielectric-dependent PBE0, 6 runs (105 atoms): 324 to 544 s each on 16 vCPUs (AMD EPYC, Intel Xeon).", "melt and quench of the insulator on the channel with PET-MAD, 10 runs (276 atoms): 504 to 1,427 s each on 16 vCPUs (AMD EPYC, Intel Xeon).", "r²SCAN relaxation of the stack in the DFT code, 10 runs (372 atoms): 204 to 576 s each on 16 vCPUs (Intel Xeon)."]}